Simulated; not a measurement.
{"formula": "Cr3S4", "space_group": "P6_3/m", "property": "band gap", "method": {"name": "HSE06, without phonons or spin–orbit coupling", "program": "dft", "known_error": "In our tests HSE06 left no gap in two magnets that are measured to have one of about 1 eV or more."}, "notes": ["The calculation keeps the crystal's symmetry, so it could miss a gap that needs orbitals or charges to order, or atoms to pair.", "The remaining notes are on the crystal's structure and ground state.", "A non-collinear magnetic order, of which none was calculated, may be lower.", "Without a U, r²SCAN can turn an insulating sulfide or selenide with moments into a metal, as r²SCAN did GaV₄S₈ in our tests, though most such metals had no gap in HSE06 either.", "r²SCAN can give a metal moments that are too large, or that the real one lacks, and can choose the wrong order.", "r²SCAN's large moments on Cr made several metals' volumes over 5% too large in our tests."], "caution": "The crystal's structure or ground state is in some doubt; see the notes after the results.", "values": {"band_gap_eV": 0.0}, "structure": {"cell": {"a": 9.25, "c": 3.487}, "sites": [["Cr", "6h", 0.4825, 0.1323, 0.25], ["S", "2c", "1/3", "2/3", 0.25], ["S", "6h", 0.3555, 0.3131, 0.25]], "relaxed_in": "r²SCAN", "starting_structure": "a guess, made by putting other elements into another crystal's structure, and relaxing or resizing it with learned potentials"}, "ground_state": {"method": "r²SCAN", "program": "dft", "energy_above_hull_meV_per_atom": 60, "band_gap_eV": 0.0, "magnetic_order": "antiferromagnetic"}, "notes_on_the_results": {"notes": ["The remaining notes are on the crystal's structure and ground state.", "The crystal lies 60 meV per atom above another structure of this formula, one from the Materials Project in space group C2/m.", "In its magnetic order, a distortion strains the crystal by up to 0.6% and shifts atoms by up to 0.03 Å, which is averaged out in the structure that is given."]}, "run_times": {"this_property": ["HSE06 single point with band energies, 2 runs (14 atoms, 72 k-points, bands at 14 k-points, spin-polarised): 2.4 to 3.1 min each on 16 vCPUs.", "PBEsol+U single point, 6 runs (14 atoms, 15 k-points, spin-polarised): 7 to 15 s each on 4 vCPUs (AMD EPYC), summing to 71 s.", "PBEsol+U search for the lowest filling of the orbitals (14 atoms, 15 k-points, spin-polarised, light settings): 60 s on 4 vCPUs (AMD EPYC).", "Together these used 96 vCPU-minutes."]}}